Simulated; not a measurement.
{"step": "SiI3N(CH3)2* → N(CH3)2* + SiI3*", "face": "Ti₅Si₃(0001)", "about": "Part of a network of reactions for the thermal atomic layer deposition of Ti5Si3 on itself. The slab was cut from the crystal at rev-vdW-DF2's lattice (a = 7.444, c = 5.105 Å), and is 7.7 Å thick, with its lowest 53% of atoms held and Si and Ti outermost. In rev-vdW-DF2 it had the lowest surface energy of 13 endings of 3 low-index faces that aren't polar, each in its smallest cell, at chemical potentials midway between those of the film's equilibria with its two neighbouring solids. It's a magnet in rev-vdW-DF2, with up to 0.3 μB on an atom, and the learned potentials that proposed its structures take no spin. In rev-vdW-DF2's tests of this slab with Cl, CO and an adatom, a finer k-mesh than the energies' moved an energy of adsorption by up to 0.005 eV (0.2%), and more held layers by 0.08 eV (3.8%), where the percentages are of those energies' mean size. The moments lie in the slab's held underside, and the calculated crystal has none. They vary by a few μB a cell with the method and the k-mesh, at little cost in energy. r²SCAN+rVV10 would make the clean slab a stronger magnet, and 10 meV an atom lower than without spin, but that state isn't used.", "method": "Plane-wave PAW DFT in our DFT code. rev-vdW-DF2 made the structures and vibrations, from starts that learned potentials proposed, and r²SCAN+rVV10, optB88-vdW and RPBE are single points on those structures. optB88-vdW is close kin to rev-vdW-DF2, so their agreement shows little, and RPBE has no dispersion, so it binds large fragments too weakly. A star marks what is adsorbed. Each fragment is alone in its cell on a clean face, where a film that grows is crowded and rough. Energies are electronic, with no zero-point energy unless they say so. The slab is Ti54Si36, with its lowest 48 atoms held, in a cell of 1.44 nm² by 27.5 Å, with a dipole correction. Its k-mesh is 2×2 shifted for structures and 3×3 shifted for energies, which are extrapolated from a Gaussian smearing of 0.2 eV. Each energy had a search for lower electronic states. rev-vdW-DF2's also tested for a magnet, and the other methods have spin only where it found one. Reactants and products are each at their lowest found, and apart, from runs that aren't among those timed here. For a metal complex that any cycle doses, a whole silane, H2, O2, O3 and N2O, that is only among the forms in which it lands from the gas.", "search": "The learned potential PET-MAD began 36 scans and 80 guesses with the bonds half made, and refined the lowest. Another learned potential climbed from 32 copies of the lowest tops.", "known_errors": ["Against 9 binding energies of H, O and small molecules on Ru, Rh and Ir, derived from measurements, the mean absolute error was 0.33 eV (29% of the mean size) in rev-vdW-DF2, 0.49 (43%) in r²SCAN+rVV10, 0.33 (29%) in optB88-vdW and 0.29 (25%) in RPBE. In rev-vdW-DF2, all of them were too strong. RPBE's error is mostly that of NH₃ and two alkanes, which it binds too weakly or not at all. In rev-vdW-DF2, 7 differences between them of over 0.2 eV (0.61 on average) were 25% off, and 100% had the right sign. So rev-vdW-DF2 missed our pass mark (0.2 eV and 25%, with differences under 50% off and 85% right in sign). Trends between faces are barely tested. No measured case had a halogen, a precursor or a large ligand, or was on Mo or a compound.", "A random 162 steps were searched again on PET-MAD alone, about three times as hard and from another seed. In rev-vdW-DF2 its top was over 0.1 eV lower (about 14% of a typical barrier) in 24, and that much higher in 11. Only 10 of the lower ones were converged saddles that lead to the products, and those were at most 0.5 eV lower.", "As a test of the program alone, VASP made r²SCAN+rVV10 single points on the same structures for 1099 steps of smaller fragments without spin. Its barriers differed from our DFT code's by a mean 0.004 eV (0.6% of their mean size), and by at most 0.03."], "outcome": "Its barrier is unknown, which doesn't show that the step is slow. DFT converged no saddle on the lowest proposed path, and gave no sound estimate of its top.", "reaction_energy_eV": {"rev-vdW-DF2": -2.71, "r²SCAN+rVV10": -2.79, "optB88-vdW": -2.52, "RPBE": -2.22, "range": "0.57 eV, 22% of their mean size (0.27 eV without RPBE)", "signs": "agree"}, "notes": ["SiI3N(CH3)2* is taken as it lands from the gas, with no full bond from its Si to the slab. A form with one may be much lower, and may be the one in which it lands on another face."], "doubts": ["Some of these results are doubtful; see the notes after them."], "notes_on_the_results": {"doubts": ["SiI3N(CH3)2* has no spin in r²SCAN+rVV10, which would make the slab a stronger magnet. Its energy includes rev-vdW-DF2's change with spin less the clean slab's, of 0.00 eV.", "SiI3N(CH3)2* had the program's warning on its electronic state: unconfirmed state.", "N(CH3)2* has no spin in r²SCAN+rVV10, which would make the slab a stronger magnet. Its energy includes rev-vdW-DF2's change with spin less the clean slab's, of -0.04 eV.", "N(CH3)2* had the program's warning on its electronic state: unconfirmed state.", "SiI3* has no spin in r²SCAN+rVV10, which would make the slab a stronger magnet. Its energy includes rev-vdW-DF2's change with spin less the clean slab's, of -0.01 eV.", "SiI3* had the program's warning on its electronic state: unconfirmed state."]}, "run_times": ["a search for a fragment's poses with the learned potential PET-MAD (103 atoms): 1,525 s on 16 vCPUs (AMD EPYC).", "a search for a step's saddles with the learned potential PET-MAD (103 atoms): 4,887 s on 16 vCPUs (AMD EPYC).", "rev-vdW-DF2 search for a saddle and its ends in our DFT code, with the learned potential PET-MAD choosing the steps (103 atoms): 33,983 s on 16 vCPUs (Intel Xeon).", "rev-vdW-DF2 relaxation of a slab in our DFT code (90 atoms): 360 s on 16 vCPUs (AMD EPYC).", "rev-vdW-DF2 single point on a slab in our DFT code, with a search for lower electronic states, 3 runs (90 atoms): 103 to 3,225 s each on 16 vCPUs (AMD EPYC).", "r²SCAN+rVV10 single point on a slab in our DFT code, with a search for lower electronic states (90 atoms): 168 s on 16 vCPUs (AMD EPYC).", "optB88-vdW single point on a slab in our DFT code, with a search for lower electronic states (90 atoms): 2,312 s on 16 vCPUs (Intel Xeon).", "RPBE single point on a slab in our DFT code, with a search for lower electronic states (90 atoms): 973 s on 16 vCPUs (AMD EPYC).", "searches for saddles and their ends with a learned potential, and not DFT (103 atoms): 40 s on one shared H100.", "rev-vdW-DF2 relaxation of a held top in our DFT code, with the learned potential PET-MAD choosing the steps (103 atoms): 482 s on 16 vCPUs (Intel Xeon)."]}